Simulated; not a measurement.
{"formula": "Sr2P2S6", "space_group": "P2_1/c", "property": "orbital make-up of the electronic states", "method": {"name": "r²SCAN, with Löwdin's projections of the states", "program": "our DFT code", "known_error": "In our tests on 61 crystals, our DFT code and VASP agreed within 0.05 eV on a centre and 1 point on a share nine times in ten, but another choice of orbitals often changes a share by 10 to 60% of itself, and typically moves a centre by 0.1 eV, or by 0.3 for an early metal's d and 0.7 for a metal's p."}, "notes": ["Our DFT code projects the states on free atoms' orbitals, made orthogonal by Löwdin's method, and our own script averages over energy, so counts and shares are approximate.", "A shell's centre is the mean energy of the middle 80% of its filled states, over all its element's atoms, and its marks are the means around their 10% and 90% points. Its count includes its share of the bonds, so a formally empty shell has one too.", "Energies are from the valence-band top, and states are counted down to −17 eV. A shell may have gaps between its marks, so its centre is a mean and needn't be a level. Weight in a distant band can pull a mark far out, and the centre too.", "The shares of the highest filled and the lowest empty state are means over any states that are degenerate with them. Those within 0.3 eV can differ, since a flatter band nearby can outweigh that state.", "The rest of the states lies in shells that aren't named, such as most elements' outer s, or in no orbital, as between the atoms. Most metals' empty p shells aren't projected on, so their neighbours' counts and shares take in part of that weight.", "The empty d shell of Sr is projected on for the shares, and not for the counts.", "The d shell of Sr is wide enough to take in part of the neighbours' states, so its weight in the filled states can be too high.", "The remaining notes are on the crystal's structure and ground state.", "The gap in r²SCAN is typically 20 to 30% too narrow, by our tests."], "structure": {"cell": {"a": 6.718, "b": 7.63, "c": 11.441, "beta": 124.26}, "sites": [["Sr", "4e", 0.2092, 0.1133, 0.2493], ["P", "4e", 0.1285, 0.6071, 0.0655], ["S", "4e", 0.0894, 0.2024, 0.9415], ["S", "4e", 0.2794, 0.688, 0.9633], ["S", "4e", 0.3602, 0.5037, 0.2588]], "relaxed_in": "r²SCAN", "starting_structure": "a calculated one from the Materials Project"}, "values": {"filled_shells": {"P 3p": {"electrons_per_atom": 2.9, "centre_eV": null, "lower_mark_eV": null, "upper_mark_eV": -2.7}, "S 3p": {"electrons_per_atom": 4.8, "centre_eV": -1.91, "lower_mark_eV": -5.2, "upper_mark_eV": -0.4}}, "shares_within_0.3_eV_of_the_valence_band_top_percent": {"S 3p": 90, "Sr 4d": 3, "P 3p": 3, "the rest": 4}, "shares_within_0.3_eV_of_the_conduction_band_bottom_percent": {"S 3p": 34, "Sr 4d": 17, "P 3p": 13, "the rest": 37}, "shares_of_the_highest_filled_state_percent": {"S 3p": 95, "Sr 4d": 2, "the rest": 2}, "shares_of_the_lowest_empty_state_percent": {"S 3p": 36, "Sr 4d": 19, "P 3p": 8, "the rest": 37}}, "ground_state": {"method": "r²SCAN", "program": "our DFT code", "energy_above_hull_meV_per_atom": 0, "magnetic_order": "none"}, "notes_on_the_results": {"notes": ["Part of P 3p lies far down, among the s bands, which pull its lower mark down to −12.6 eV, and can pull its centre too, which comes out at −6.89 eV, so neither is given as a value."]}, "run_times": {"this_property": ["Our DFT code, r²SCAN single point with density of states, 2 runs (20 atoms, 48 k-points, 432-point k-mesh for the density of states): 26 to 62 s each on 16 vCPUs (AMD EPYC).", "Of these, the runs added for the analysis of the shells used 17 vCPU-minutes.", "Of these, the runs added for the analysis of the band edges used 6.9 vCPU-minutes."]}}